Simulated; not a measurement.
{"formula": "ZrGeO4", "space_group": "I4_1/amd", "property": "refractive index and optical absorption", "method": {"name": "r²SCAN by independent particles, moved to HSE06's gap, without excitons, local fields, phonons or spin–orbit coupling", "program": "dft", "known_error": "In our tests on 54 crystals with direct gaps over 1.2 eV, it missed the refractive index measured below the gap by 3% on average, while Abbe numbers were about a quarter too high, and absorption near the edge was often only half the measured."}, "notes": ["The onsets share the error of HSE06's gap. In our tests on 19 crystals other than halides to which it gave over 6 eV, HSE06 missed the measured gap, mostly an edge of absorption, by 0.65 eV on average, and was usually too narrow.", "The remaining notes are on the crystal's structure and ground state.", "The gap in r²SCAN is typically 20 to 30% too narrow, by our tests."], "caution": "The crystal's structure or ground state is in some doubt; see the notes after the results.", "values": {"refractive_index_at_long_wavelengths": 1.95, "electronic_permittivity": 3.8, "refractive_index_at_589_nm": 1.98, "refractive_index_at_589_nm_by_polarisation": {"across c": 1.95, "along c": 2.03}, "birefringence_at_long_wavelengths": 0.079, "birefringence_at_589_nm": 0.081, "abbe_number": 45, "onset_of_direct_absorption_at_1_per_μm_eV": 6.51, "onset_above_band_gap_eV": 0.2, "onset_of_direct_absorption_at_10_per_μm_eV": 6.89, "direct_absorption_at_589_nm_per_μm": 0, "efficiency_of_an_ideal_solar_cell_0.5_μm_thick_by_direct_absorption_percent": 0.0}, "structure": {"origin_choice": 2, "cell": {"a": 6.712, "c": 6.276}, "sites": [["Zr", "4a", 0, 0.75, 0.125], ["Ge", "4b", 0, 0.25, 0.375], ["O", "16h", 0, 0.0626, 0.1828]], "relaxed_in": "r²SCAN", "starting_structure": "a calculated one from the Open Quantum Materials Database"}, "ground_state": {"method": "r²SCAN", "program": "dft", "energy_above_hull_meV_per_atom": 20, "magnetic_order": "none"}, "notes_on_the_results": {"notes": ["Every transition is moved up by 1.19 eV, which makes the least direct gap 6.31 eV, as in HSE06. That is also its band gap.", "The transition across r²SCAN's least direct gap, at Γ, is forbidden or nearly so: its Kane energy 2|p|²/m is under 0.01 eV. The first transition at that point whose mean Kane energy is 1 eV or more lies 0.17 eV higher.", "Some polarisation reaches 1 per μm at 6.49 eV, and at 6.59 eV all of them do, a spread of 0.09 eV. By axis, it is first reached at 6.49 eV across c and 6.59 eV along c.", "Up to 13 eV, the mean ε₂, smoothed, has peaks of 5.8 at 7.8 eV and 6.8 at 9.1 eV.", "The remaining notes are on the crystal's structure and ground state.", "The crystal lies 20 meV per atom above another structure of this formula, a measured one (COD 1542115) in space group I4_1/a."]}, "run_times": {"this_property": ["HSE06 single point with band energies (12 atoms, 32 k-points, bands at 1 k-point): 8 s on 16 vCPUs (AMD EPYC).", "r²SCAN single point with independent-particle optics, 2 runs (12 atoms, 5×5×5 k-mesh): 8 s (1 k-point for the optics, 32 empty bands) and 74 s (43 empty bands) on 4 vCPUs (AMD EPYC).", "Together these used 7.6 vCPU-minutes."]}}